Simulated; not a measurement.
{"formula": "Zn2Cr3O8", "space_group": "P6_3mc", "property": "relaxed structure and formation energy", "method": {"name": "r²SCAN+U (U = 1 eV on Cr)", "program": "dft", "known_error": "On oxides and halides with a U in our tests, it missed measured formation enthalpies by 0.03 eV per atom and volumes by 1% on average. Its competing phases and elements may have used any of our builds. Put on one zero, their energies agreed within 0.13 meV per atom in nine of ten, but about one magnetic run in fifty ended in another state."}, "notes": ["A learned potential took the relaxation's first steps, and DFT finished it. No distortion of lower symmetry was looked for, except any that an order of spins or orbitals brings, so the crystal may be unstable against one.", "The hull is built from a list of measured and predicted phases of these elements, in the same method. Most of those were relaxed by a learned potential and then loosely by DFT, which in a few left the potential's cell as it was.", "The energies of the metals with a U, and of O₂, F₂ and Cl₂, each have a shift that is fitted to measured formation enthalpies.", "A label such as Zn1 counts that element's sites, in the structure's order.", "The formation energy is relative to hcp Zn, Cr's fitted energy and O₂'s fitted energy.", "The relaxed crystal is itself among the listed phases, one from the Materials Project.", "r²SCAN+U can choose the wrong magnetic order, or give one to a crystal that really has none."], "caution": "Some of these results are doubtful; see the notes after them.", "values": {"formation_energy_eV_per_atom": -1.932, "energy_above_hull_meV_per_atom": 71, "band_gap_eV": 0.48, "gap_is_direct": false, "least_direct_gap_eV": 0.52, "density_g_per_cm3": 5.1, "volume_Å3_per_atom": 10.39, "magnetic_order": "ferromagnetic", "kind_of_order_is_decided_in_this_method": true, "net_moment_μB_per_formula_unit": 6.0, "dimensions_of_bonding": 3, "is_polar": true, "nearest_neighbours_Å": {"Cr–O": 1.85, "Zn–O": 1.94}, "neighbours": {"Zn1": "4 O (3 at 1.94 and 1 at 1.95 Å) [ZnO₄ tetrahedron]", "Zn2": "6 O (3 at 2.05 and 3 at 2.13 Å) [ZnO₆ octahedron, angles 74 to 96°]", "Cr": "6 O at 1.85 to 1.99 Å [CrO₆ octahedron, angles 82 to 99°]", "O1": "3 Cr at 1.92 Å", "O2": "1 Zn at 1.95 Å and 3 Cr at 1.99 Å", "O3": "2 Cr at 1.85 Å (99° apart) and 1 Zn at 2.05 Å", "O4": "2 Zn at 1.94 and 2.13 Å and 2 Cr at 1.96 Å"}, "shortest_distances_of_other_pairs_Å": {"Cr–Cr": 2.82, "Zn–Cr": 3.15, "Zn–Zn": 3.47}, "lowest_mixture_of_other_formulas": [{"formula": "ZnCr2O4", "space_group": "Fd-3m", "share_of_atoms": 0.538, "formation_energy_eV_per_atom": -2.261, "structure_is_from": "the Materials Project"}, {"formula": "ZnCrO4", "space_group": "Cmcm", "share_of_atoms": 0.462, "formation_energy_eV_per_atom": -1.701, "structure_is_from": "the Materials Project"}], "energy_above_that_mixture_meV_per_atom": 71}, "structure": {"cell": {"a": 5.782, "c": 9.327}, "sites": [["Zn", "2b", "1/3", "2/3", 0], ["Zn", "2b", "1/3", "2/3", 0.3973], ["Cr", "6c", 0.1626, 0.8374, 0.6811], ["O", "2a", 0, 0, 0.0719], ["O", "2b", "1/3", "2/3", 0.7913], ["O", "6c", 0.1623, 0.8377, 0.2759], ["O", "6c", 0.4813, 0.5187, 0.5617]], "relaxed_in": "r²SCAN+U (U = 1 eV on Cr)", "before_relaxation": {"source": "a calculated one from the Materials Project", "space_group": "P6_3mc", "cell": {"a": 5.875, "c": 9.536}, "sites": [["Zn", "2b", "1/3", "2/3", 0], ["Zn", "2b", "1/3", "2/3", 0.3989], ["Cr", "6c", 0.1634, 0.8366, 0.6824], ["O", "2a", 0, 0, 0.0746], ["O", "2b", "1/3", "2/3", 0.7926], ["O", "6c", 0.1623, 0.8377, 0.2781], ["O", "6c", 0.4815, 0.5185, 0.5635]]}}, "notes_on_the_results": {"notes": ["Through its 4 O, Zn1 shares corners with 3 Zn (Zn–O–Zn 117°) and 9 Cr. Through its 6 O, Zn2 shares edges with 3 Cr, and corners with 3 Zn (Zn–O–Zn 117°) and 6 Cr. Through its 6 O, Cr shares edges with 1 Zn and 4 Cr, and corners with 5 Zn.", "Another structure of this formula, one from the Materials Project in space group P-1, lies 10 meV per atom above the crystal.", "Occupations of the d shells' natural orbitals, out of 1 for each spin, with U = 1 eV on Cr: Cr, majority 0.97, 0.96, 0.45, 0.43, 0.36 and minority 0.31 × 2, 0.17, 0.12 × 2.", "The electrons with a U may settle in several states, and this is the lowest that a search found in this cell.", "The band gap is indirect, from a point near k = (0.4, 0, 0) to a point near k = (0.35, 0.26, 0). Both edges of the gap belong to the majority spin. The least direct gap within one spin lies at a point near k = (0.27, 0.24, 0). Here k is in the reciprocal axes of the conventional cell.", "In our tests on oxides of tetravalent or pentavalent Cr, so narrow a gap in r²SCAN with a U was typically a quarter of HSE06's. So it may be several times too narrow, though the only one that we could set against measurement was too wide."]}, "run_times": {"relaxation_and_ground_state": ["The learned potential PET-OMat, first guess at the structure, which DFT may not use (26 atoms): 12 s on 4 vCPUs (AMD EPYC).", "r²SCAN+U single point, 9 runs (26 atoms): from 28 s (32 k-points, spin-polarised, light settings) to 93 s (48 k-points, spin-polarised) on 4 vCPUs, summing to 6.3 min.", "r²SCAN+U single point, 22 runs (spin-polarised): from 11 s (26 atoms, 100 k-points, light settings) to 58 s (52 atoms, 72 k-points, light settings) on 16 vCPUs (AMD EPYC), summing to 12 min.", "r²SCAN+U search for the lowest filling of the orbitals, 2 runs (26 atoms, 18 k-points, spin-polarised, light settings): 29 to 64 s each on 4 vCPUs (AMD EPYC).", "r²SCAN+U relaxation (26 atoms, 75 k-points, spin-polarised, 6 steps): 28 s on 16 vCPUs (AMD EPYC).", "r²SCAN+U single point with band energies, 3 runs (26 atoms, 196 k-points, spin-polarised): from 29 s (bands at 25 k-points) to 39 s (bands at 62 k-points) on 16 vCPUs (AMD EPYC), summing to 1.7 min.", "Together these used 4.2 vCPU-hours."]}}